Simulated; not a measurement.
{"formula": "Cu3MgFe4O12", "space_group": "Im-3", "property": "magnetic moments under pressure", "method": {"name": "r²SCAN+U (U = 2.5 eV on Fe), from cells of slightly less and more volume with the shape and atoms relaxed, at 0 K", "program": "dft", "known_error": "In our tests of r²SCAN on three strongly magnetic metals, the net moment's fall with pressure was within 12% of the measured one in two of them, but three times too small in YFe₂, and in 29 crystals whose d ln m/d ln V was 1 or more, another meta-GGA found no magnetic order in half, and typically differed by a factor of two in the rest."}, "notes": ["The remaining notes are on the crystal's structure and ground state.", "r²SCAN binds monovalent Cu in oxides too weakly against divalent Cu and the metal, by about 0.1 eV for each Cu atom in our test against measurement. So it makes Cu₂O unstable against CuO and Cu, though the real one is stable.", "r²SCAN+U can choose the wrong magnetic order, or give one to a crystal that really has none."], "caution": "The crystal's structure or ground state is in some doubt; see the notes after the results.", "values": {"log_moment_slope_with_log_volume": 0.2, "hydrostatic_bulk_modulus_GPa": 202}, "structure": {"cell": {"a": 7.307}, "sites": [["Cu", "6b", 0, 0.5, 0.5], ["Mg", "2a", 0, 0, 0], ["Fe", "8c", 0.25, 0.25, 0.25], ["O", "24g", 0, 0.1672, 0.3105]], "relaxed_in": "r²SCAN+U (U = 2.5 eV on Fe)", "starting_structure": "a calculated one from the Alexandria database"}, "ground_state": {"method": "r²SCAN+U", "program": "dft", "energy_above_hull_meV_per_atom": 108, "magnetic_order": "antiferromagnetic"}, "notes_on_the_results": {"notes": ["With 2% less and more volume (steps of 0.02 in ln V), and the shape and atoms relaxed, in the same magnetic order, the pressure changes by +4.21 and −3.86 GPa, which is a bulk modulus of 202 GPa.", "The integral of the spin density's size, which is 0.88 μB per atom, changes by −0.40% when squeezed and by +0.39% when stretched, so d ln m/d ln V is 0.20.", "The remaining notes are on the crystal's structure and ground state.", "In its magnetic order, a distortion strains the crystal by up to 0.7% and shifts atoms by up to 0.01 Å, which is averaged out in the structure that is given.", "The crystal comes out as a metal with its U, which suits insulators: a U favours moments, and an order of charges or orbitals that would open a gap can be missed."]}, "run_times": {"this_property": ["r²SCAN+U relaxation in a fixed cell, 6 runs (20 atoms, 500 k-points, spin-polarised): from 52 s to 89 s (both of those: 2 steps) on 16 vCPUs (AMD EPYC), summing to 7.4 min."]}}